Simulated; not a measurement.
{"film": "amorphous In₂O₃", "defect": "one added H", "method": "Plane-wave PAW DFT in VASP 6.6.1, with the potentials In_d, Ga_d_GW, Zn, O and H, at 450 eV, in a periodic amorphous cell of about 72 metal atoms, made self-consistent at the one k-point (¼, ¼, ¼). Each run begins with a rough one in PBEsol, which in a charged cell gives a BRMIX warning, as it starts from neutral atoms. Every run is a single point at a structure that r²SCAN relaxed in our DFT code, in a cell that a learned potential had quenched. A defect's structure is a minimum from a search about one site. It needn't be the lowest there, nor its charge the stable one. The cell has one defect for about 100 O, and a uniform background cancels any charge. Its O are matched to the perfect film's by the least movement, which also names any vacant site, and a distance from the defect is from the nearest of that site and its H. r²SCAN and LAK are meta-GGAs, and HSE06 is a screened hybrid. A shift is a core electron's binding energy, as XPS sees it, less its element's mean in the perfect cell. An initial-state shift has no hole, and is that of the depth of r²SCAN's 1s level, for the metals too. A shift with the hole comes from the cost in total energy of taking an electron from one atom's O 1s, In 3d, Ga 2p or Zn 2p shell and out of the cell, while the valence electrons relax, without spin, and the atoms and the other core electrons are held. That cost less the 1s level's depth is set against its mean over eight O, or two atoms of that metal, drawn at random from the perfect cell, and the difference is added to the initial-state shift. A defect's cell is aligned with the perfect one on the levels of the half of the atoms that lie furthest from the defect. The atoms described are any hydroxyl's O, the nearest metal to any H on metal and, where electrons are trapped, the nearby metal or pair of metals whose spheres gain most s electrons in r²SCAN. Beside an H, those must also match the metals that hold the electrons in our DFT code. If that leaves no O or no metal, the most changed one is added, which is that within 4 Å whose 1s level the defect moves most, up or down. In, Ga and Zn count as bonded to O within 2.65, 2.35 and 2.5 Å, and to H within 2.45, 2.2 and 2.25, and H to O within 1.3.", "film's_making": "The film is modelled by 7 cubic, periodic and stoichiometric cells of 180 atoms, with no surface and no hydrogen of their own. A learned potential cooled each from a melt, at 30 K/ps from 1,900 to 700 K, at no pressure. Most compositions were cooled more slowly, but those like this one then tend to crystallise. 5 more of this film's cells were dropped for beginning to crystallise. r²SCAN relaxed the cells to zero pressure, though a cube keeps a shear stress of about 1 GPa, and aged them: it put a vacancy (neutral, and +2) or a proton at each O, or a hydride beside each metal atom, relaxed, undid that and relaxed again, and kept any form that was over 0.04 eV lower with no O–O or metal–metal bond. A wider search can still find lower ones. A sputtered or ALD film isn't made so, and its structure may differ.", "known_errors": "An initial-state shift can have the wrong sign beside a defect: in our first 450 or so defects, r²SCAN's hole added 0.4 to 1.0 eV at a hydroxyl, and took 0.3 to 1.0 eV from a metal with trapped electrons, 0.2 ± 0.1 from a hydride's metal and 0.1 ± 0.2 from an O beside a vacancy. Beside a charged defect that was alone, with no free carriers, the shifts would be roughly 0.2 eV higher for each positive charge and lower for each negative one, which can be 100% of them, and that isn't added. The few drawn atoms leave the zero of the shifts with a hole unsure by about 0.04 eV, or 8% of a shift of 0.5 eV. In five defects' cells, a cutoff of 600 eV or four k-points moved r²SCAN's shifts by at most 0.01 eV, or 2% of their mean size. Between gases, such shifts were within about 5% of those of PySCF with all electrons, though each metal had only two or three gases. No larger cell was tried, and no second code has repeated a film.", "lab_check": "Against hydroxyls' measured O 1s shifts in eight crystalline hydroxides and oxyhydroxides, r²SCAN's were 14% (0.16 eV) off on average, mostly too small, which passes our bar of 25%. LAK's and HSE06's were 12% off. In amorphous InGaZnO₄, ZnGa₂O₄ and ZnAl₂O₄, seven separations of O 1s from a metal's line, less the same in that metal's own oxide, were 92% (0.23 eV) off in r²SCAN, which misses that bar, though the sources themselves scatter by 0.1 to 0.3 eV. The shifts of metal–metal bonds in GaSe and InSe had the right sign and were 33% too small, but are too few for a test. No shift at a vacancy or a hydride was checked.", "series": "XPS shifts: added H atoms in amorphous In₂O₃", "cell": {"name": "cell 2, site 152, from a later search", "atoms_with_no_defect": "In72 O108", "side_Å": 13.55, "film's_density_g/cm³": 6.77}, "charge": "−1", "hydrogen_is": "a hydroxyl", "atoms_within_4_Å_of_the_defect_or_described_below,_by_their_numbers_in_this_cell,_xyz_in_Å": "H 180: 0.00 0.00 0.00; O 115: -0.45 -0.84 0.21; O 82: -0.49 1.60 -0.54; O 158: 1.80 0.58 1.10; In 18: -2.21 0.39 -0.79; In 11: 1.45 -1.71 1.24; In 56: 0.27 2.30 1.25; O 152: -0.85 -0.32 -2.56; In 43: -1.61 -0.70 2.29; In 3: -0.28 -2.24 -1.83; In 42: 0.46 1.55 -2.44; O 125: 1.59 -2.48 -0.97; O 138: -1.49 1.42 2.38; In 30: 2.83 1.25 -0.75; O 83: -0.38 -2.36 2.34; O 124: -3.27 -0.72 0.92; O 151: -1.88 -3.10 -0.81; O 120: -3.37 2.09 -0.26", "about_this_form": ["In r²SCAN this form's highest filled level lies over the conduction edge or within 0.3 eV of it, so in a larger cell the band may take its electrons.", "Its H is bonded as at charge +1, and metals nearby trap the two further electrons. Except in Ga-rich films with no In, such forms nearly always lie over their site's form at +1 in HSE06, even with the Fermi level at the conduction edge.", "The film doesn't go back once this defect is undone, so its changes include a lasting rearrangement."], "atoms": [{"line": "O 1s of atom 115", "is": "a hydroxyl's O", "neighbours_(and_how_many_O_each_metal_has)": "In at 2.34 Å (6 O), In at 2.37 Å (6 O), In at 2.38 Å (5 O), In at 2.48 Å (6 O); H at 0.983 Å", "from_the_defect_Å": 0.98, "in_the_perfect_film": "In at 2.03 Å (4 O), In at 2.09 Å (5 O), In at 2.10 Å (5 O)", "moved_from_there_Å": 3.67, "initial-state_shift_in_r²SCAN_eV": 0.59, "of_which_the_change_from_the_perfect_film_eV": 0.52, "shift_with_the_hole_eV": {"r²SCAN": 1.11, "LAK": 1.23, "HSE06": 1.09}}, {"line": "In 3d of atom 30", "is": "a metal with a share of the trapped electrons", "neighbours": "O at 2.08, 2.22 and 2.26 Å; nearest metal In at 2.93 Å", "from_the_defect_Å": 3.18, "in_the_perfect_film": "O at 2.03, 2.05, 2.07 and 2.08 Å; nearest metal In at 3.24 Å", "moved_from_there_Å": 0.4, "s_electrons_gained_in_r²SCAN": 0.17, "initial-state_shift_in_r²SCAN_eV": 0.4, "of_which_the_change_from_the_perfect_film_eV": 0.18, "shift_with_the_hole_eV": {"r²SCAN": -0.29, "LAK": -0.29, "HSE06": -0.32}}, {"line": "In 3d of atom 42", "is": "a metal with a share of the trapped electrons", "neighbours": "O at 2.06, 2.13, 2.19 and 2.29 Å; nearest metal In at 2.93 Å", "from_the_defect_Å": 2.93, "in_the_perfect_film": "O at 2.08, 2.10, 2.14, 2.15 and 2.18 Å; nearest metal In at 3.24 Å", "moved_from_there_Å": 0.5, "s_electrons_gained_in_r²SCAN": 0.06, "initial-state_shift_in_r²SCAN_eV": 0.25, "of_which_the_change_from_the_perfect_film_eV": 0.35, "shift_with_the_hole_eV": {"r²SCAN": -0.27, "LAK": -0.32, "HSE06": -0.31}}], "other_atoms_within_4_Å": {"columns": "the atom (and its neighbours), its distance from the defect in Å, its initial-state shift in r²SCAN, and the change in that from the perfect film, in eV", "rows": ["O 82 (In3) 1.76 -0.26 -0.21", "O 158 (In4, was In3) 2.19 -0.22 -0.19", "In 18 (6 O, was 5 O) 2.38 0.44 0.05", "In 11 (6 O, was 5 O) 2.57 0.80 0.38", "In 56 (6 O) 2.63 -0.04 0.02", "O 152 (In4) 2.72 0.29 0.07", "In 43 (5 O, was 4 O) 2.89 0.37 0.01", "In 3 (6 O) 2.90 0.39 0.12", "O 125 (In4) 3.10 0.00 -0.12", "O 138 (In4) 3.15 0.72 -0.08", "O 83 (In3) 3.34 -0.21 -0.15", "O 124 (In4) 3.48 0.45 0.00", "O 151 (In3) 3.71 0.12 -0.02", "O 120 (In4) 3.97 0.34 -0.01"]}, "initial-state_shifts_in_r²SCAN_of_the_cell's_107_O_other_than_a_hydroxyl's": {"mean_change_from_the_perfect_film_of_the_9_within_4_Å_eV": -0.08, "greatest_eV": {"here": 0.77, "at_the_same_sites_in_the_perfect_film": 0.89}, "number_over_+0.8_eV": {"here": 0, "at_the_same_sites_in_the_perfect_film": 2}}, "rough_addition_to_the_shifts_beside_the_defect_if_it_were_alone,_with_no_background_or_free_carriers,_as_a_point_charge_in_the_film's_calculated_static_permittivity_eV": -0.16, "mean_seconds_for_one_hole_on_16_vCPUs,_with_the_last_two_starting_from_r²SCAN's_orbitals": {"the start in PBEsol": 233, "r²SCAN": 320, "LAK": 464, "HSE06": 1889}, "run_times": ["r²SCAN ground state, with core levels and field gradients, in VASP, 2 runs (180 to 181 atoms): 587 to 603 s each on 16 vCPUs (AMD EPYC, Intel Xeon).", "single points with a core hole in r²SCAN, then LAK, then HSE06, in VASP, 3 runs (181 atoms): 2,597 to 3,388 s each on 16 vCPUs (AMD EPYC, Intel Xeon).", "LAK ground state, with core levels and field gradients, in VASP (181 atoms): 574 s on 16 vCPUs (AMD EPYC).", "HSE06 ground state, with core levels and field gradients, in VASP (181 atoms): 2,454 s on 16 vCPUs (Intel Xeon)."]}